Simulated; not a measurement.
{"formula": "C8H12Cl4N4Sn", "space_group": "P2_1/c", "property": "orbital make-up of the electronic states", "method": {"name": "r²SCAN+rVV10, with Löwdin's projections of the states", "program": "our DFT code", "known_error": "In our tests on 61 crystals, our DFT code and VASP agreed within 0.05 eV on a centre and 1 point on a share nine times in ten, but another choice of orbitals often changes a share by 10 to 60% of itself, and typically moves a centre by 0.1 eV, or by 0.3 for an early metal's d and 0.7 for a metal's p."}, "notes": ["Our DFT code projects the states on free atoms' orbitals, made orthogonal by Löwdin's method, and our own script averages over energy, so counts and shares are approximate.", "A shell's centre is the mean energy of the middle 80% of its filled states, over all its element's atoms, and its marks are the means around their 10% and 90% points. Its count includes its share of the bonds, so a formally empty shell has one too.", "Energies are from the valence-band top, and states are counted down to −12 eV, or −17 for Sn 5s. A shell may have gaps between its marks, so its centre is a mean and needn't be a level. Weight in a distant band can pull a mark far out, and the centre too.", "The shares of the highest filled and the lowest empty state are means over any states that are degenerate with them. Those within 0.3 eV can differ, since a flatter band nearby can outweigh that state.", "The rest of the states lies in shells that aren't named, such as most elements' outer s, or in no orbital, as between the atoms.", "These states are calculated without spin–orbit coupling, which would split Sn 5p.", "The remaining notes are on the crystal's structure and ground state.", "In a crystal of molecules, the gap in r²SCAN+rVV10 was typically 35 to 45% narrower than by G₀W₀ in our tests."], "caution": "Some of these results are doubtful; see the notes after them.", "structure": {"cell": {"a": 7.044, "b": 14.189, "c": 7.168, "beta": 111.86}, "sites": [["Sn", "2a", 0, 0, 0], ["C", "4e", 0.0182, 0.2382, 0.9953], ["C", "4e", 0.2723, 0.0233, 0.2562], ["C", "4e", 0.2879, 0.6905, 0.5561], ["C", "4e", 0.2932, 0.7133, 0.0617], ["N", "4e", 0.0908, 0.6607, 0.5201], ["N", "4e", 0.0975, 0.6843, 0.0285], ["H", "4e", 0.0479, 0.6163, 0.0194], ["H", "4e", 0.2518, 0.0865, 0.3326], ["H", "4e", 0.2934, 0.5367, 0.8566], ["H", "4e", 0.4156, 0.6634, 0.0886], ["H", "4e", 0.4022, 0.0301, 0.2096], ["H", "4e", 0.4095, 0.6406, 0.5756], ["Cl", "4e", 0.1978, 0.0211, 0.761], ["Cl", "4e", 0.2711, 0.2426, 0.0397]], "relaxed_in": "r²SCAN+rVV10", "starting_structure": "a measured one from the Crystallography Open Database"}, "values": {"filled_shells": {"Sn 5s": {"electrons_per_atom": 1.1, "centre_eV": -6.87, "lower_mark_eV": -12.9, "upper_mark_eV": -3.0}, "Sn 5p": {"electrons_per_atom": 1.3, "centre_eV": -3.19, "lower_mark_eV": -6.3, "upper_mark_eV": -1.9}, "C 2p": {"electrons_per_atom": 2.8, "centre_eV": -4.75, "lower_mark_eV": -9.1, "upper_mark_eV": -0.7}, "N 2p": {"electrons_per_atom": 3.6, "centre_eV": -5.8, "lower_mark_eV": -10.7, "upper_mark_eV": -2.1}, "H 1s": {"electrons_per_atom": 0.6, "centre_eV": -5.9, "lower_mark_eV": -10.5, "upper_mark_eV": -3.6}, "Cl 3p": {"electrons_per_atom": 5.3, "centre_eV": -2.53, "lower_mark_eV": -6.2, "upper_mark_eV": -0.8}}, "shares_within_0.3_eV_of_the_valence_band_top_percent": {"C 2p": 76, "Cl 3p": 17, "N 2p": 7, "the rest": 1}, "shares_within_0.3_eV_of_the_conduction_band_bottom_percent": {"C 2p": 43, "N 2p": 32, "Cl 3p": 7, "Sn 5s": 2, "Sn 5p": 1, "H 1s": 1, "the rest": 13}, "shares_of_the_highest_filled_state_percent": {"C 2p": 75, "Cl 3p": 18, "N 2p": 6, "the rest": 1}, "shares_of_the_lowest_empty_state_percent": {"C 2p": 44, "N 2p": 34, "Cl 3p": 7, "Sn 5p": 2, "H 1s": 1, "the rest": 13}}, "ground_state": {"method": "r²SCAN+rVV10", "program": "our DFT code", "energy_above_hull_meV_per_atom": 279, "magnetic_order": "none"}, "notes_on_the_results": {"notes": ["What a shell has below the lowest energy that is counted, as in the 2s bands of N, O and F, is left out, so its count can be short. That limit may run through a band here, so the marks and centres of N 2p and H 1s may depend on it.", "The remaining notes are on the crystal's structure and ground state.", "Its volume ends 6% smaller than in the measured structure from which it began. The calculation leaves out thermal and zero-point expansion."]}, "run_times": {"this_property": ["Our DFT code, r²SCAN+rVV10 single point with density of states (58 atoms, 48 k-points, 324-point k-mesh for the density of states): 4.5 min on 16 vCPUs (Intel Xeon)."]}}